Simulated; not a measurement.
{"series": "Ions by the loss of O from PbOClₙ, in the gas", "what_changes": "the number of Cl ligands, n", "about": "These values are gathered from the members' own records, and the series may have further members that aren't given here. A pair of members is compared in the methods that have both. The methods disagree on it if two put it in opposite orders, each by more than any stated margin, and it's otherwise too close to tell if one is within that margin. Signs are counted likewise. A percentage is null where the mean size is within the margin. Agreement between methods doesn't show that they're right.", "quantities": [{"quantity": "the threshold at 0 K of dissociative attachment, with the electron on what is lost, in eV", "methods_and_checks": ["A threshold is the least energy that an electron has to bring for the parts at rest, with no barrier or resonance calculated, and a negative one means that the step gives out energy. Single points in PySCF, in a triple-zeta basis with diffuse functions (quadruple zeta for CCSD(T)), on ωB97X-D3(BJ) structures, with a shared spin–orbit shift and, unless the value is vertical, zero-point energy. A member may never have been made. Each ion has the lowest form that any start reached. Other isomers weren't searched for, and may lie lower. Thresholds of attachment aren't checked against measurements."], "members": [{"member": "e⁻ + PbO → Pb + O⁻", "note": "ωB97M-V is 0.41 eV from CCSD(T) for this value, so the main value is unsure. One determinant may give only part of the spin–orbit lowering of the free Pb, so thresholds that produce it may be too high.", "ωB97M-V": 2.4, "PBE0-D3(BJ)": 2.46, "r²SCAN-D4": 2.61, "B2GP-PLYP-D3(BJ)": 2.87, "CCSD(T)": 2.81}, {"member": "e⁻ + PbOCl → PbCl + O⁻", "ωB97M-V": 1.16, "PBE0-D3(BJ)": 1.27, "r²SCAN-D4": 1.36, "B2GP-PLYP-D3(BJ)": 1.2, "CCSD(T)": 1.22}, {"member": "e⁻ + PbOCl2 → PbCl2 + O⁻", "ωB97M-V": -0.65, "PBE0-D3(BJ)": -0.53, "r²SCAN-D4": -0.41, "B2GP-PLYP-D3(BJ)": -0.53, "CCSD(T)": -0.4}], "agreement": {"margin": 0.05, "all methods": {"on_each_member's_sign": {"agree": 3, "disagree": 0}, "on_each_pair's_order": {"agree": 3, "disagree": 0}}, "PBE0-D3(BJ) against ωB97M-V": {"on_each_member's_sign": {"agree": 3, "disagree": 0}, "on_each_pair's_order": {"agree": 3, "disagree": 0}, "mean_difference": 0.0967, "mean_absolute_difference_as_percent_of_the_mean_size": 6.9, "mean_absolute_difference_in_changes_between_members_as_percent_of_their_mean_size": 2.0}, "r²SCAN-D4 against ωB97M-V": {"on_each_member's_sign": {"agree": 3, "disagree": 0}, "on_each_pair's_order": {"agree": 3, "disagree": 0}, "mean_difference": 0.217, "mean_absolute_difference_as_percent_of_the_mean_size": 15.4, "mean_absolute_difference_in_changes_between_members_as_percent_of_their_mean_size": 1.3}, "B2GP-PLYP-D3(BJ) against ωB97M-V": {"on_each_member's_sign": {"agree": 3, "disagree": 0}, "on_each_pair's_order": {"agree": 3, "disagree": 0}, "mean_difference": 0.21, "mean_absolute_difference_as_percent_of_the_mean_size": 15.0, "mean_absolute_difference_in_changes_between_members_as_percent_of_their_mean_size": 14.1}, "CCSD(T) against ωB97M-V": {"on_each_member's_sign": {"agree": 3, "disagree": 0}, "on_each_pair's_order": {"agree": 3, "disagree": 0}, "mean_difference": 0.24, "mean_absolute_difference_as_percent_of_the_mean_size": 17.1, "mean_absolute_difference_in_changes_between_members_as_percent_of_their_mean_size": 11.5}}}, {"quantity": "the threshold at 0 K of dissociative ionisation, in eV", "methods_and_checks": ["A threshold is the least energy that an electron has to bring for the parts at rest, with no barrier or resonance calculated, and a negative one means that the step gives out energy. Single points in PySCF, in a triple-zeta basis with diffuse functions (quadruple zeta for CCSD(T)), on ωB97X-D3(BJ) structures, with a shared spin–orbit shift and, unless the value is vertical, zero-point energy. A member may never have been made. Each ion has the lowest form that any start reached. Other isomers weren't searched for, and may lie lower. The check that follows covers only the members that are marked as within it. On 16 measured thresholds of dissociative ionisation (of halomethanes, three hydrides and three carbonyls), ωB97M-V is off by a mean of 0.25 eV (2.1%), which passes the limit of 3% that was set beforehand, as do its trends."], "members": [{"member": "e⁻ + PbO → Pb⁺ + O + 2 e⁻", "note": "ωB97M-V is 0.39 eV from CCSD(T) for this value, so the main value is unsure. CCSD(T) is unsure, since its triples move it by 0.66 eV for this value.", "ωB97M-V": 10.79, "PBE0-D3(BJ)": 10.85, "r²SCAN-D4": 11.21, "B2GP-PLYP-D3(BJ)": 11.19, "CCSD(T)": 11.18}, {"member": "e⁻ + PbOCl → PbCl⁺ + O + 2 e⁻", "ωB97M-V": 10.06, "PBE0-D3(BJ)": 10.07, "r²SCAN-D4": 10.32, "B2GP-PLYP-D3(BJ)": 9.96, "CCSD(T)": 10.02}, {"member": "e⁻ + PbOCl2 → PbCl2⁺ + O + 2 e⁻", "ωB97M-V": 10.81, "PBE0-D3(BJ)": 10.68, "r²SCAN-D4": 10.9, "B2GP-PLYP-D3(BJ)": 10.8, "CCSD(T)": 11.03}], "agreement": {"margin": 0.05, "all methods": {"on_each_member's_sign": {"agree": 3, "disagree": 0}, "on_each_pair's_order": {"agree": 2, "disagree": 0, "too_close_to_tell": 1}}, "PBE0-D3(BJ) against ωB97M-V": {"on_each_member's_sign": {"agree": 3, "disagree": 0}, "on_each_pair's_order": {"agree": 2, "disagree": 0, "too_close_to_tell": 1}, "mean_difference": -0.02, "mean_absolute_difference_as_percent_of_the_mean_size": 0.6, "mean_absolute_difference_in_changes_between_members_as_percent_of_their_mean_size": 25.3}, "r²SCAN-D4 against ωB97M-V": {"on_each_member's_sign": {"agree": 3, "disagree": 0}, "on_each_pair's_order": {"agree": 2, "disagree": 0, "too_close_to_tell": 1}, "mean_difference": 0.257, "mean_absolute_difference_as_percent_of_the_mean_size": 2.4, "mean_absolute_difference_in_changes_between_members_as_percent_of_their_mean_size": 44.0}, "B2GP-PLYP-D3(BJ) against ωB97M-V": {"on_each_member's_sign": {"agree": 3, "disagree": 0}, "on_each_pair's_order": {"agree": 2, "disagree": 0, "too_close_to_tell": 1}, "mean_difference": 0.0967, "mean_absolute_difference_as_percent_of_the_mean_size": 1.6, "mean_absolute_difference_in_changes_between_members_as_percent_of_their_mean_size": 66.7}, "CCSD(T) against ωB97M-V": {"on_each_member's_sign": {"agree": 3, "disagree": 0}, "on_each_pair's_order": {"agree": 2, "disagree": 0, "too_close_to_tell": 1}, "mean_difference": 0.19, "mean_absolute_difference_as_percent_of_the_mean_size": 2.1, "mean_absolute_difference_in_changes_between_members_as_percent_of_their_mean_size": 57.3}}}, {"quantity": "the threshold at 0 K of dissociative attachment, with the electron on what remains, in eV", "methods_and_checks": ["A threshold is the least energy that an electron has to bring for the parts at rest, with no barrier or resonance calculated, and a negative one means that the step gives out energy. Single points in PySCF, in a triple-zeta basis with diffuse functions (quadruple zeta for CCSD(T)), on ωB97X-D3(BJ) structures, with a shared spin–orbit shift and, unless the value is vertical, zero-point energy. A member may never have been made. Each ion has the lowest form that any start reached. Other isomers weren't searched for, and may lie lower. Thresholds of attachment aren't checked against measurements."], "members": [{"member": "e⁻ + PbO → Pb⁻ + O", "ωB97M-V": 3.45, "PBE0-D3(BJ)": 3.28, "r²SCAN-D4": 3.44, "B2GP-PLYP-D3(BJ)": 3.81, "CCSD(T)": 3.66}, {"member": "e⁻ + PbOCl → PbCl⁻ + O", "ωB97M-V": 1.43, "PBE0-D3(BJ)": 1.39, "r²SCAN-D4": 1.53, "B2GP-PLYP-D3(BJ)": 1.38, "CCSD(T)": 1.37}, {"member": "e⁻ + PbOCl2 → PbCl2⁻ + O", "ωB97M-V": -0.97, "PBE0-D3(BJ)": -0.93, "r²SCAN-D4": -0.73, "B2GP-PLYP-D3(BJ)": -0.9, "CCSD(T)": -0.76}], "agreement": {"margin": 0.05, "all methods": {"on_each_member's_sign": {"agree": 3, "disagree": 0}, "on_each_pair's_order": {"agree": 3, "disagree": 0}}, "PBE0-D3(BJ) against ωB97M-V": {"on_each_member's_sign": {"agree": 3, "disagree": 0}, "on_each_pair's_order": {"agree": 3, "disagree": 0}, "mean_difference": -0.0567, "mean_absolute_difference_as_percent_of_the_mean_size": 4.3, "mean_absolute_difference_in_changes_between_members_as_percent_of_their_mean_size": 4.8}, "r²SCAN-D4 against ωB97M-V": {"on_each_member's_sign": {"agree": 3, "disagree": 0}, "on_each_pair's_order": {"agree": 3, "disagree": 0}, "mean_difference": 0.11, "mean_absolute_difference_as_percent_of_the_mean_size": 6.0, "mean_absolute_difference_in_changes_between_members_as_percent_of_their_mean_size": 5.7}, "B2GP-PLYP-D3(BJ) against ωB97M-V": {"on_each_member's_sign": {"agree": 3, "disagree": 0}, "on_each_pair's_order": {"agree": 3, "disagree": 0}, "mean_difference": 0.127, "mean_absolute_difference_as_percent_of_the_mean_size": 8.2, "mean_absolute_difference_in_changes_between_members_as_percent_of_their_mean_size": 9.3}, "CCSD(T) against ωB97M-V": {"on_each_member's_sign": {"agree": 3, "disagree": 0}, "on_each_pair's_order": {"agree": 3, "disagree": 0}, "mean_difference": 0.12, "mean_absolute_difference_as_percent_of_the_mean_size": 8.2, "mean_absolute_difference_in_changes_between_members_as_percent_of_their_mean_size": 6.1}}}]}